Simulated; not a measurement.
{"material": "amorphous Al₀.₆Ti₀.₄O₁.₇ on InGaAs₂", "family": "amorphous insulators on silicon, germanium and other cubic channels", "design": {"channel": "InGaAs2", "host": "Al", "guest": "Ti", "share": 0.4, "nitrogen": 0}, "what": "one cell of amorphous Al₀.₆Ti₀.₄O₁.₇", "formula": "Al26Ti17O73", "method": "Quenched from the melt with the learned potential PET-MAD, which also gave the vibrations, and relaxed with its cell in r²SCAN (our DFT code). The gap with vibrations is from one snapshot, so its difference from the gap at rest is noisy. A gap is at Γ. It passes over one filled level for every 20 anions, and up to as many empty ones that are spread over fewer than ten atoms. The optical permittivity is from r²SCAN in VASP.", "check_against_measurements": {"summary": "This method failed its check, against internal photoemission from one group on 12 channels and photoemission from seven groups on silicon. Between channels, a change in the insulator's conduction edge over the channel's valence edge was 0.68 eV off (root mean square), where 0.5 was allowed and predicting no change gives 0.70. A change of insulator was 0.69 eV off for electrons, against 0.64, and 0.87 for holes, against 0.92. Without silica, both were about twice as far off as predicting no change. Against internal photoemission, the conduction edges of insulators other than silica lay 0.5 eV too low on silicon, on average, and 0.5 eV too high on germanium. Barriers for holes were 0.7 eV too high on average, and Al₂O₃'s and HfO₂'s on silicon 0.9 to 2.3 eV too high. Nine of the alloy channels weren't compared, SiGe among them. The channel's gap, which the barrier for electrons subtracts, is unchecked, as are the density, the permittivity and the bonds.", "properties": {}}, "caveats": ["By our own rule, a cell is partly crystallised if its cations' strongest Bragg peak is over half a perfect crystal's. Glassy ones have 0.15 to 0.4 of it, and some lie between.", "The hybrid's gaps of these glasses can miss those of real films by about 2 eV either way. Silica's is 9.9 eV against a measured 8.9 (Afanas'ev and Stesmans, 2000)."], "quench_ps": 13.8, "partly_crystallised": false, "density_g_cm3": 3.142, "optical_permittivity_zz": 3.44, "gap_ev": {"r2scan": 3.526, "hse06": 4.796, "dielectric_dependent_pbe0": 5.985, "dielectric_dependent_pbe0_with_vibrations": 5.663}, "cations": {"Al": {"anions_around": 4.538, "median_bond_angstrom": 1.796}, "Ti": {"anions_around": 5.294, "median_bond_angstrom": 1.921}}, "largest_force_left_ev_angstrom": 0.032, "structure_from_learned_potential": {"lattice_angstrom": [[11.243, 0.0, 0.0], [0.0, 11.243, 0.0], [0.0, 0.0, 11.243]], "sites_fractional": [["O", 0.5299, 0.5895, 0.5142], ["O", 0.8996, 0.2922, 0.6001], ["O", 0.1677, 0.2805, 0.9002], ["O", 0.3493, 0.5523, 0.913], ["Al", 0.0374, 0.5983, 0.1132], ["O", 0.8334, 0.0635, 0.2294], ["O", 0.7883, 0.8405, 0.274], ["Al", 0.3015, 0.9886, 0.817], ["Ti", 0.5839, 0.0316, 0.522], ["Al", 0.366, 0.0905, 0.6078], ["O", 0.2984, 0.5703, 0.2257], ["Al", 0.7143, 0.918, 0.9069], ["Al", 0.0085, 0.5703, 0.8775], ["O", 0.3943, 0.7522, 0.6434], ["Al", 0.7813, 0.9084, 0.6385], ["O", 0.8094, 0.9294, 0.4754], ["Al", 0.7849, 0.6783, 0.7328], ["Ti", 0.1445, 0.3362, 0.0415], ["Al", 0.3888, 0.46, 0.7953], ["Al", 0.4999, 0.8494, 0.717], ["O", 0.8697, 0.3587, 0.3561], ["O", 0.3671, 0.3204, 0.7202], ["O", 0.7151, 0.3742, 0.2114], ["O", 0.7398, 0.569, 0.1273], ["Al", 0.2873, 0.7488, 0.1985], ["Ti", 0.8206, 0.4977, 0.2799], ["O", 0.3181, 0.5585, 0.6942], ["O", 0.7307, 0.5986, 0.8774], ["O", 0.1096, 0.4292, 0.3708], ["O", 0.0199, 0.299, 0.1568], ["O", 0.6084, 0.894, 0.6066], ["Al", 0.6992, 0.4507, 0.8044], ["O", 0.4141, 0.1799, 0.0986], ["Ti", 0.3793, 0.6204, 0.5483], ["Ti", 0.0496, 0.8067, 0.7715], ["O", 0.2366, 0.6314, 0.4501], ["Ti", 0.6783, 0.2878, 0.3502], ["Ti", 0.4174, 0.3108, 0.1806], ["O", 0.9481, 0.1151, 0.0161], ["O", 0.5922, 0.9784, 0.3579], ["O", 0.6965, 0.2931, 0.7377], ["O", 0.742, 0.0718, 0.6378], ["O", 0.2923, 0.3918, 0.0819], ["O", 0.0512, 0.9036, 0.9261], ["O", 0.0829, 0.176, 0.3365], ["Al", 0.3089, 0.0391, 0.1192], ["Ti", 0.9475, 0.0345, 0.8709], ["O", 0.9339, 0.6863, 0.7847], ["O", 0.5311, 0.2747, 0.2998], ["O", 0.9505, 0.4477, 0.8008], ["O", 0.2489, 0.8921, 0.1155], ["O", 0.2838, 0.1942, 0.5106], ["Ti", 0.0817, 0.6612, 0.5102], ["Al", 0.7507, 0.0011, 0.3461], ["O", 0.6461, 0.1481, 0.0557], ["O", 0.7317, 0.5379, 0.6693], ["Ti", 0.0225, 0.118, 0.1592], ["O", 0.5013, 0.4505, 0.1063], ["O", 0.7783, 0.0588, 0.8699], ["O", 0.7149, 0.1476, 0.4316], ["O", 0.934, 0.6505, 0.0078], ["Al", 0.8566, 0.924, 0.1586], ["Al", 0.5008, 0.0833, 0.9982], ["O", 0.8109, 0.8633, 0.0199], ["Al", 0.6557, 0.4405, 0.0841], ["O", 0.4232, 0.0012, 0.4879], ["O", 0.1359, 0.3308, 0.6564], ["O", 0.3393, 0.4421, 0.4961], ["O", 0.5381, 0.1886, 0.8705], ["O", 0.5143, 0.1716, 0.6101], ["O", 0.9587, 0.5487, 0.2345], ["O", 0.1318, 0.7163, 0.1391], ["O", 0.2973, 0.3135, 0.2963], ["O", 0.0119, 0.9396, 0.1644], ["Al", 0.1061, 0.8597, 0.07], ["Al", 0.2783, 0.3322, 0.5883], ["Al", 0.5261, 0.2723, 0.7356], ["Ti", 0.7668, 0.681, 0.0121], ["O", 0.4672, 0.9586, 0.1358], ["O", 0.7586, 0.5949, 0.403], ["Al", 0.9935, 0.4061, 0.6586], ["Ti", 0.301, 0.6974, 0.803], ["O", 0.3192, 0.0616, 0.2839], ["Al", 0.6726, 0.5282, 0.5242], ["O", 0.0847, 0.4887, 0.0105], ["Al", 0.1426, 0.2138, 0.7638], ["O", 0.1404, 0.6607, 0.8467], ["O", 0.5405, 0.4328, 0.7875], ["O", 0.3683, 0.8097, 0.3156], ["Al", 0.4316, 0.9507, 0.3244], ["Ti", 0.6964, 0.2023, 0.9233], ["O", 0.423, 0.984, 0.7199], ["Al", 0.3668, 0.5413, 0.0727], ["O", 0.8011, 0.7484, 0.589], ["O", 0.2443, 0.1029, 0.7221], ["O", 0.3869, 0.7027, 0.0799], ["O", 0.7137, 0.8198, 0.7843], ["O", 0.1717, 0.1303, 0.1069], ["O", 0.618, 0.7515, 0.0407], ["O", 0.2277, 0.8517, 0.7977], ["Ti", 0.2558, 0.477, 0.3552], ["O", 0.5685, 0.9546, 0.9308], ["O", 0.6724, 0.3702, 0.4926], ["O", 0.3484, 0.0309, 0.9564], ["Al", 0.0159, 0.318, 0.315], ["Ti", 0.7602, 0.227, 0.5958], ["Al", 0.2408, 0.1737, 0.3589], ["O", 0.7103, 0.3734, 0.9527], ["O", 0.0151, 0.5354, 0.5737], ["O", 0.0074, 0.142, 0.7791], ["Ti", 0.4831, 0.8287, 0.0249], ["O", 0.9251, 0.9167, 0.7327], ["O", 0.9797, 0.7344, 0.4044], ["O", 0.4431, 0.7789, 0.8563], ["O", 0.1023, 0.7725, 0.6203], ["Ti", 0.8279, 0.7661, 0.4222]]}, "structure_after_r2scan": {"lattice_angstrom": [[11.344, -0.017, -0.124], [-0.017, 11.092, -0.084], [-0.124, -0.084, 11.27]], "sites_fractional": [["O", 0.5289, 0.5914, 0.5142], ["O", 0.8976, 0.2905, 0.5996], ["O", 0.1736, 0.281, 0.8951], ["O", 0.3481, 0.5508, 0.9126], ["Al", 0.0369, 0.5946, 0.116], ["O", 0.8217, 0.0638, 0.2309], ["O", 0.7901, 0.8374, 0.2755], ["Al", 0.3033, 0.9894, 0.8154], ["Ti", 0.5822, 0.0279, 0.5223], ["Al", 0.366, 0.0895, 0.6064], ["O", 0.2957, 0.5668, 0.2224], ["Al", 0.7149, 0.922, 0.9102], ["Al", 0.0105, 0.5697, 0.8793], ["O", 0.3906, 0.7538, 0.6438], ["Al", 0.7794, 0.9089, 0.6405], ["O", 0.8045, 0.9297, 0.4779], ["Al", 0.7854, 0.681, 0.7355], ["Ti", 0.1483, 0.3325, 0.0382], ["Al", 0.3864, 0.4598, 0.7939], ["Al", 0.4987, 0.8487, 0.717], ["O", 0.8718, 0.3547, 0.3541], ["O", 0.366, 0.3191, 0.717], ["O", 0.7142, 0.3734, 0.212], ["O", 0.743, 0.5695, 0.1304], ["Al", 0.2851, 0.7496, 0.1962], ["Ti", 0.8225, 0.496, 0.2805], ["O", 0.3155, 0.5592, 0.6935], ["O", 0.7327, 0.6027, 0.8774], ["O", 0.1124, 0.425, 0.3753], ["O", 0.0241, 0.3, 0.1551], ["O", 0.605, 0.89, 0.6074], ["Al", 0.6932, 0.4563, 0.804], ["O", 0.4213, 0.1762, 0.1007], ["Ti", 0.379, 0.6207, 0.5478], ["Ti", 0.0498, 0.806, 0.7728], ["O", 0.235, 0.6314, 0.4504], ["Ti", 0.6799, 0.2861, 0.3502], ["Ti", 0.4186, 0.3116, 0.1823], ["O", 0.9546, 0.119, 0.0149], ["O", 0.5895, 0.9718, 0.36], ["O", 0.6944, 0.2972, 0.7376], ["O", 0.737, 0.0721, 0.6402], ["O", 0.296, 0.3876, 0.0778], ["O", 0.0482, 0.9028, 0.927], ["O", 0.0868, 0.1741, 0.3302], ["Al", 0.3156, 0.0369, 0.1184], ["Ti", 0.9481, 0.0363, 0.8694], ["O", 0.9346, 0.686, 0.787], ["O", 0.5315, 0.2781, 0.3019], ["O", 0.9576, 0.4445, 0.8001], ["O", 0.2445, 0.8938, 0.1131], ["O", 0.283, 0.1923, 0.5083], ["Ti", 0.0812, 0.6603, 0.5096], ["Al", 0.746, 0.9978, 0.3469], ["O", 0.6455, 0.1597, 0.0513], ["O", 0.7283, 0.5404, 0.6702], ["Ti", 0.0348, 0.1199, 0.1554], ["O", 0.5016, 0.4514, 0.1085], ["O", 0.7798, 0.0625, 0.8731], ["O", 0.7115, 0.1456, 0.4333], ["O", 0.9347, 0.6488, 0.01], ["Al", 0.856, 0.9258, 0.1634], ["Al", 0.5016, 0.0939, 0.9871], ["O", 0.8098, 0.8639, 0.0234], ["Al", 0.6542, 0.4421, 0.0867], ["O", 0.4227, 0.9975, 0.488], ["O", 0.1354, 0.3294, 0.6517], ["O", 0.3398, 0.4411, 0.4955], ["O", 0.5385, 0.1922, 0.8646], ["O", 0.5132, 0.1718, 0.6076], ["O", 0.9613, 0.5433, 0.2361], ["O", 0.1292, 0.7165, 0.1425], ["O", 0.2978, 0.3132, 0.2932], ["O", 0.0106, 0.9422, 0.1656], ["Al", 0.102, 0.8586, 0.0709], ["Al", 0.2762, 0.3325, 0.5856], ["Al", 0.5255, 0.2755, 0.7311], ["Ti", 0.7687, 0.6825, 0.0161], ["O", 0.4631, 0.9451, 0.1461], ["O", 0.758, 0.5931, 0.4041], ["Al", 0.9944, 0.4056, 0.6571], ["Ti", 0.3001, 0.6975, 0.8051], ["O", 0.3224, 0.0609, 0.2826], ["Al", 0.6714, 0.5308, 0.5234], ["O", 0.0877, 0.4876, 0.0118], ["Al", 0.1432, 0.2128, 0.759], ["O", 0.1407, 0.6608, 0.8478], ["O", 0.5371, 0.4374, 0.7846], ["O", 0.3613, 0.805, 0.32], ["Al", 0.4303, 0.9449, 0.3235], ["Ti", 0.6982, 0.2093, 0.9204], ["O", 0.4242, 0.9858, 0.7219], ["Al", 0.3661, 0.5399, 0.072], ["O", 0.8007, 0.7483, 0.5912], ["O", 0.2441, 0.1007, 0.7186], ["O", 0.3844, 0.7031, 0.0799], ["O", 0.7148, 0.8244, 0.7854], ["O", 0.1805, 0.1356, 0.102], ["O", 0.6183, 0.7463, 0.0418], ["O", 0.2273, 0.8526, 0.8005], ["Ti", 0.2549, 0.4787, 0.3549], ["O", 0.5717, 0.9572, 0.9408], ["O", 0.6742, 0.371, 0.4924], ["O", 0.3539, 0.0294, 0.956], ["Al", 0.0164, 0.3176, 0.3126], ["Ti", 0.7577, 0.2285, 0.5965], ["Al", 0.2437, 0.1732, 0.3558], ["O", 0.7076, 0.3807, 0.9524], ["O", 0.0128, 0.5347, 0.5716], ["O", 0.0092, 0.1426, 0.7784], ["Ti", 0.4855, 0.8274, 0.0274], ["O", 0.9244, 0.9173, 0.733], ["O", 0.9776, 0.7347, 0.4061], ["O", 0.4447, 0.7791, 0.8559], ["O", 0.102, 0.7722, 0.6218], ["Ti", 0.827, 0.7643, 0.4248]]}, "run_times": ["r²SCAN and HSE06 on the channel's crystal in our DFT code (8 atoms): 279 s on 16 vCPUs (AMD EPYC).", "melt, quench and vibrations of the glass with PET-MAD, 6 runs (116 atoms): 2,642 to 3,675 s each on 4 vCPUs (AMD EPYC).", "r²SCAN relaxation of the glass in our DFT code, 6 runs (116 atoms): 158 to 396 s each on 16 vCPUs (AMD EPYC, Intel Xeon).", "levels of the glass in our DFT code, once with HSE06 and twice with dielectric-dependent PBE0, 6 runs (116 atoms): 231 to 496 s each on 16 vCPUs (AMD EPYC, Intel Xeon).", "melt and quench of the insulator on the channel with PET-MAD, 10 runs (262 atoms): 639 to 1,589 s each on 16 vCPUs (AMD EPYC, Intel Xeon).", "r²SCAN relaxation of the stack in our DFT code, 10 runs (262 atoms): 329 to 545 s each on 16 vCPUs (AMD EPYC)."]}